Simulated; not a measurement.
{"formula": "Cd2Sn2As3P", "space_group": "C2", "property": "Seebeck coefficient against doping and temperature", "of": {"carriers": "holes"}, "method": {"name": "Boltzmann equation at a constant relaxation time, on HSE06's bands with spin–orbit coupling, as our own script fitted them to its levels and r²SCAN's", "program": "The DFT code and BoltzTraP2 26.3.1", "known_error": "In our tests on five undoped semimetals at 300 K, it had the wrong sign in two, and missed the measured coefficients by 8 to 79 μV/K, while it gave another, Fe₂VAl, a false gap of about 1 eV. In later tests with the DFT code on ScAs and WSi₂, whose bands overlap by over 1 eV, it had the right signs, and missed their small coefficients by up to 7 μV/K. In our tests on 16 doped crystals with gaps under 1 eV in r²SCAN, it missed 66 measured coefficients by 20 μV/K in the median, and nine in ten by under 70."}, "notes": ["BoltzTraP2 interpolated the bands from 336 k-points that symmetry leaves distinct, and misses further points near the edges by about 1 meV.", "The undoped values hang on the gap, and the coefficient above all on the assumption that electrons and holes have the same relaxation time. At 300 and 600 K they hold only for a perfect crystal, since a real one's defects can outnumber so few carriers. At 300 K the coefficient can be tens of μV/K off, since the sums count no state over 18 kT from the Fermi level.", "Each mass is that of one parabolic band with as many holes and the same conductivity or Seebeck coefficient. Those are of the holes alone, and count the undoped crystal's own among them.", "The values without an axis are for grains of all orientations side by side. In so low a symmetry the axes are the conductivity's principal ones, which are found anew at each doping and temperature.", "While one sign of carrier conducts, the coefficient depends on how the relaxation time changes with energy, and not on its length. The second set of values has scattering in proportion to the density of states, which in doped crystals missed measurements by more, nearly always falling short, and sometimes had the wrong sign.", "Doping only moves the Fermi level in the static crystal's bands, which is crude at 10²¹ per cm³. Phonon drag and polarons are left out, and whether the crystal can be so doped or so heated isn't calculated."], "caution": "The crystal's structure or ground state is in some doubt; see the notes after the results.", "structure": {"cell": {"a": 13.291, "b": 6.078, "c": 6.041, "beta": 116.77}, "sites": [["Cd", "4c", 0.1203, 0, 0.8598], ["Sn", "4c", 0.1243, 0.4888, 0.3771], ["As", "2a", 0, 0.7384, 0], ["As", "4c", 0.2503, 0.7401, 0.7495], ["P", "2b", 0, 0.2547, 0.5]], "relaxed_in": "r²SCAN+rVV10", "starting_structure": "a calculated one from the Open Quantum Materials Database"}, "values": {"net_doping_per_cm3": [1e+18, 1e+19, 1e+20, 1e+21], "seebeck_coefficient_microvolt_per_K": {"300 K": [384, 216, 101, 40], "600 K": [527, 347, 184, 77], "900 K": [111, 416, 246, 108]}, "seebeck_coefficient_with_scattering_by_density_of_states_microvolt_per_K": {"300 K": [249, 94, 41, 15], "600 K": [126, 210, 88, 30], "900 K": [-325, -13, 130, 46]}, "seebeck_coefficient_by_axis_microvolt_per_K": {"best conducting": {"300 K": [353, 194, 98, 38], "600 K": [514, 334, 178, 74], "900 K": [134, 408, 240, 105]}, "second": {"300 K": [418, 237, 101, 42], "600 K": [538, 356, 186, 80], "900 K": [112, 421, 250, 110]}, "third": {"300 K": [411, 232, 107, 41], "600 K": [535, 357, 189, 78], "900 K": [82, 420, 251, 110]}}, "conductivity_over_relaxation_time_1e18_per_ohm_m_s": {"300 K": [0.082, 0.72, 5.9, 48], "600 K": [0.063, 0.61, 5.6, 47], "900 K": [0.12, 0.56, 5.3, 46]}, "conductivity_over_relaxation_time_by_axis_1e18_per_ohm_m_s": {"best conducting": {"300 K": [0.12, 0.99, 7.0, 53], "600 K": [0.079, 0.76, 6.6, 52], "900 K": [0.14, 0.66, 6.1, 50]}, "second": {"300 K": [0.063, 0.62, 5.6, 47], "600 K": [0.057, 0.56, 5.3, 47], "900 K": [0.12, 0.53, 5.0, 45]}, "third": {"300 K": [0.059, 0.56, 5.0, 44], "600 K": [0.053, 0.51, 4.9, 43], "900 K": [0.11, 0.49, 4.7, 42]}}, "undoped_seebeck_coefficient_microvolt_per_K": {"300 K": -641, "600 K": -328, "900 K": -211}, "undoped_seebeck_coefficient_with_scattering_by_density_of_states_microvolt_per_K": {"300 K": -835, "600 K": -405, "900 K": -257}, "undoped_seebeck_coefficient_by_axis_microvolt_per_K": {"best conducting": {"300 K": -556, "600 K": -311, "900 K": -201}, "second": {"300 K": -700, "600 K": -343, "900 K": -220}, "third": {"300 K": -686, "600 K": -333, "900 K": -212}}, "undoped_conductivity_over_relaxation_time_1e18_per_ohm_m_s": {"300 K": 4.6e-05, "600 K": 0.019, "900 K": 0.18}, "undoped_conductivity_over_relaxation_time_by_axis_1e18_per_ohm_m_s": {"best conducting": {"300 K": 5.3e-05, "600 K": 0.021, "900 K": 0.2}, "second": {"300 K": 4.3e-05, "600 K": 0.018, "900 K": 0.18}, "third": {"300 K": 4.2e-05, "600 K": 0.018, "900 K": 0.17}}, "undoped_carriers_of_each_sign_per_cm3": {"300 K": 69000000000000.0, "600 K": 3.5e+16, "900 K": 4e+17}, "fermi_level_below_the_valence_band_top_eV": {"300 K": [-0.04, 0.03, 0.13, 0.38], "600 K": [-0.17, -0.04, 0.1, 0.37], "900 K": [-0.31, -0.14, 0.05, 0.35]}, "conductivity_mass_in_electron_masses": {"300 K": [0.34, 0.39, 0.48, 0.59], "600 K": [0.45, 0.46, 0.51, 0.6], "900 K": [0.51, 0.51, 0.53, 0.61]}, "seebeck_mass_in_electron_masses": {"300 K": [0.43, 0.51, 0.79, 1.3], "600 K": [0.72, 0.74, 0.9, 1.3], "900 K": [0.92, 0.93, 1.0, 1.3]}, "highest_power_factor_over_relaxation_time_1e10_W_per_m_K2_s": {"300 K": 7.8, "600 K": 28, "900 K": 54}, "doping_at_that_power_factor_per_cm3": {"300 K": 8e+20, "600 K": 9e+20, "900 K": 9e+20}, "seebeck_coefficient_at_that_power_factor_microvolt_per_K": {"300 K": 44, "600 K": 80, "900 K": 112}, "with_a_coefficient_of_at_least_100_microvolt_per_K": {"highest_power_factor_over_relaxation_time_1e10_W_per_m_K2_s": {"300 K": 6.0, "600 K": 27}, "doping_at_that_power_factor_per_cm3": {"300 K": 1e+20, "600 K": 5e+20}, "seebeck_coefficient_at_that_power_factor_microvolt_per_K": {"300 K": 101, "600 K": 100}}, "gap_of_these_bands_eV": 0.5}, "ground_state": {"method": "r²SCAN+rVV10", "program": "dft", "energy_above_hull_meV_per_atom": 2, "magnetic_order": "none"}, "notes_on_the_results": {"notes": ["The bands are r²SCAN's, corrected by a fit to HSE06's own levels at 39 k-points. Near the edges the fit misses a point that is left out of it by about 3 meV, on average.", "The bands have a gap of 0.50 eV, against a gap of 0.15 eV in r²SCAN with spin–orbit coupling. HSE06 was made self-consistent on a thin k-mesh, which can widen a narrow gap by about 0.05 eV.", "Within 0.3 eV of their top, the valence bands have maxima at Γ (one valley).", "The undoped crystal's own electrons and holes change the coefficient by 10 μV/K or more up to 10¹⁸ per cm³ at 600 K and up to 10¹⁹ at 900 K, and the second set's often at heavier doping and lower temperature too. Those values hang on the gap, and on giving electrons and holes the same relaxation time.", "The highest power factor is sought among the dopings of 10¹⁷ to 10²¹ per cm³ that give the coefficient the carriers' own sign, and leave the Fermi level within 0.5 eV of the gap. At 300 and 600 K its coefficient is under 100 μV/K in size, so the carriers' own conduction of heat would leave a poor thermoelectric.", "The remaining notes are on the crystal's structure and ground state.", "In r²SCAN+rVV10, a gap as narrow as this crystal's is often half the real one, or less."]}, "run_times": {"this_property": ["r²SCAN single point, 2 runs (8 atoms): 8 s (50 k-points) and 39 s (200 k-points) on 4 vCPUs (Intel Xeon).", "r²SCAN single point with band energies, 3 runs (8 atoms, 120 k-points): from 10 s (bands at 5 k-points) to 57 s (bands at 157 k-points) on 4 vCPUs, summing to 83 s.", "r²SCAN+SOC single point with band energies, 8 runs (8 atoms, 96 k-points): from 17 s (bands at 7 k-points) to 47 s (bands at 119 k-points) on 16 vCPUs (AMD EPYC), summing to 4.0 min.", "Gaussian-process model of a hybrid's correction to the bands, 3 runs: 1 to 4 s each on 4 vCPUs, summing to 7 s.", "HSE06+SOC single point with band energies, 2 runs (8 atoms, 16 k-points, light settings): 2.3 min (bands at 14 k-points) and 4.2 min (bands at 18 k-points) on 16 vCPUs (AMD EPYC).", "BoltzTraP2, band interpolation and Boltzmann transport (8 atoms, 10 bands, 336 irreducible k-points): 22 s on 4 vCPUs (Intel Xeon).", "BoltzTraP2, band interpolation and search for valleys (8 atoms, 10 bands, 336 irreducible k-points): 23 s on 4 vCPUs (Intel Xeon).", "Together these used 3.0 vCPU-hours."]}}